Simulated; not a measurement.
{"step": "CH2C(O)CHCO* → CH2C(CH)O* + CO*", "face": "Rh(111)", "about": "Part of a network of reactions for the thermal atomic layer deposition of Rh on itself. The slab was cut from the crystal at rev-vdW-DF2's lattice (a = 3.811 Å), and is 6.6 Å thick, with its lowest 50% of atoms held. In rev-vdW-DF2's tests of this slab with Cl, CO and an adatom, a finer k-mesh than the energies' moved an energy of adsorption by up to 0.01 eV (0.6%), a wider cell (where the site was the same) by 0.04 eV (2.1%), and more held layers by 0.06 eV (3.0%), where the percentages are of those energies' mean size. The clean slab has no moment in rev-vdW-DF2, but r²SCAN+rVV10 has a magnetic state that is 3 meV an atom lower, which isn't used.", "method": "Plane-wave PAW DFT in our DFT code. rev-vdW-DF2 made the structures and vibrations, from starts that learned potentials proposed, and r²SCAN+rVV10, optB88-vdW and RPBE are single points on those structures. optB88-vdW is close kin to rev-vdW-DF2, so their agreement shows little, and RPBE has no dispersion, so it binds large fragments too weakly. A star marks what is adsorbed. Each fragment is alone in its cell on a clean face, where a film that grows is crowded and rough. Energies are electronic, with no zero-point energy unless they say so. The slab is Rh64, with its lowest 32 atoms held, in a cell of 1.01 nm² by 22.5 Å, with a dipole correction. Its k-mesh is 2×2 shifted for structures and 3×3 shifted for energies, which are extrapolated from a Gaussian smearing of 0.2 eV. Each energy had a search for lower electronic states. rev-vdW-DF2's also tested for a magnet, and the other methods have spin only where it found one. Wavenumbers are with the slab held still, so by the reduced mass the stretch of a bond to one of its atoms is too low, by up to about half where that atom is much the lighter. Reactants and products are each at their lowest found, and apart, from runs that aren't among those timed here. Atoms count as bonded within 1.22 times the sum of their covalent radii plus 0.1 Å, and hollows of different stacking aren't told apart.", "search": "The learned potential PET-MAD began 18 scans and 40 guesses with the bonds half made, and refined the lowest, which it also tried at 24 other places. Another learned potential climbed from 32 copies of the lowest tops. DFT tried 4 of the lowest paths, and a lower one may exist. Moves between sites and conformers are taken to be faster than the step. One calculator jumped between all these structures, which is the likely cause of any warning on its trajectory's energy.", "known_errors": ["Against 15 barriers of small molecules on Ru, Rh, Ir and NiAl, derived from measurements (three are those of functionals that match molecular beams, one of them RPBE), the mean absolute error was 0.41 eV (46% of the mean size) in rev-vdW-DF2, 0.50 (55%) in r²SCAN+rVV10, 0.35 (39%) in optB88-vdW and 0.16 (18%) in RPBE. On average rev-vdW-DF2 put the 7 from the gas 0.56 eV (77%) too low, the 5 splittings on the surface 0.29 eV (31%) too low and the 3 recombinations 0.28 eV (22%) too high. In rev-vdW-DF2, 29 differences between them of over 0.2 eV (0.87 on average) were 58% off, and 86% had the right sign. So rev-vdW-DF2 missed our pass mark (0.2 eV and 25%, with differences under 50% off and 85% right in sign). RPBE met it. Trends between faces are barely tested. No measured case had a halogen, a precursor or a large ligand, or was on Mo or a silicide.", "A random 162 steps were searched again on PET-MAD alone, about three times as hard and from another seed. In rev-vdW-DF2 its top was over 0.1 eV lower (about 14% of a typical barrier) in 24, and that much higher in 11. Only 10 of the lower ones were converged saddles that lead to the products, and those were at most 0.5 eV lower.", "As a test of the program alone, VASP made r²SCAN+rVV10 single points on the same structures for 1099 steps of smaller fragments without spin. Its barriers differed from our DFT code's by a mean 0.004 eV (0.6% of their mean size), and by at most 0.03."], "outcome": "The top is a saddle that was converged on DFT's forces, with a negative curvature along its mode. DFT relaxations from its two sides gave the structures before and after it. Those could stop at 0.05 eV/Å, so either may be a shelf and no true minimum.", "top_above_the_reactants_eV": {"rev-vdW-DF2": 0.82, "r²SCAN+rVV10": 0.91, "optB88-vdW": 0.81, "RPBE": 0.6, "range": "0.31 eV, 39% of their mean size (0.10 eV without RPBE)"}, "reaction_energy_eV": {"rev-vdW-DF2": -0.26, "r²SCAN+rVV10": -0.28, "optB88-vdW": -0.23, "RPBE": -0.44, "range": "0.21 eV, 69% of their mean size (0.05 eV without RPBE)", "signs": "agree"}, "rates": {"about": "By transition-state theory, at kT/h over the highest in free energy of the top and the two sides, with no tunnelling, diffusion or count of equivalent paths. Where two fragments meet, a constant is per site, and is to be multiplied by both coverages. The adsorbate's atoms vibrate harmonically on a rigid slab, with imaginary modes and those under 50 cm⁻¹ raised to that, which understates the entropy of what is loosely bound.", "°C": [200, 300, 400], "forward": {"rev-vdW-DF2_zero_point_change_to_the_top_eV": -0.07, "rev-vdW-DF2_prefactor_over_the_top_at_300_°C_per_s": "3.1e+13", "log10_rate_constant_per_s": {"rev-vdW-DF2": [5.4, 6.9, 7.9], "r²SCAN+rVV10": [4.4, 6.1, 7.3], "optB88-vdW": [5.5, 7.0, 8.0], "RPBE": [7.7, 8.8, 9.6], "range": [3.3, 2.7, 2.3], "range_without_RPBE": [1.1, 0.9, 0.7]}}, "backward": {"rev-vdW-DF2_zero_point_change_to_the_top_eV": 0.02, "rev-vdW-DF2_prefactor_over_the_top_at_300_°C_per_s": "5.4e+12", "log10_rate_constant_per_s": {"rev-vdW-DF2": [0.9, 3.0, 4.4], "r²SCAN+rVV10": [-0.1, 2.1, 3.7], "optB88-vdW": [1.5, 3.4, 4.8], "RPBE": [1.4, 3.4, 4.7], "range": [1.6, 1.3, 1.1], "range_without_RPBE": [1.6, 1.3, 1.1]}}}, "in_rev-vdW-DF2": {"apart": {"CH2C(O)CHCO*": "C to 1 Rh (×3); O to 1 Rh (×2); C to 3 Rh", "CH2C(CH)O*": "C to 3 Rh; C to 1 Rh (×2); O to 1 Rh", "CO*": "C to 3 Rh"}, "along_the_path": {"before": {"eV_against_the_top_on_the_structures_mesh": -0.58, "parting_C6–C8_Å": 1.49, "bonded": "C to 1 Rh (×4); O to 1 Rh"}, "top": {"eV_against_the_top_on_the_structures_mesh": 0.0, "parting_C6–C8_Å": 1.83, "bonded": "C to 1 Rh (×3); O to 1 Rh; C to 2 Rh"}, "after": {"eV_against_the_top_on_the_structures_mesh": -1.2, "parting_C6–C8_Å": 3.17, "bonded": "C to 1 Rh (×2); O to 1 Rh; C to 2 Rh; C to 3 Rh"}}, "at_the_top": {"bonds_to_the_slab_Å": {"C1–Rh(s)": [2.18], "C4–Rh(s)": [2.2], "O5–Rh(s)": [2.07], "C6–Rh(s)": [2.09, 2.26], "C8–Rh(s)": [1.86]}, "own_bonds_Å": {"C1–H2": 1.09, "C1–H3": 1.09, "C1–C4": 1.43, "C4–O5": 1.33, "C4–C6": 1.5, "C6–H7": 1.1, "C6–C8": 1.83, "C8–O9": 1.17}, "bader_charge_e": -0.62, "bader_charges_e": {"C1": -0.1, "H2": 0.06, "H3": 0.06, "C4": 0.61, "O5": -0.99, "C6": -0.22, "H7": 0.1, "C8": 0.95, "O9": -1.08}, "work_function_eV": {"clean": 5.43, "with_it": 5.38}, "d_band_centre_of_the_bonded_atoms_when_clean_eV": -1.77, "largest_move_of_a_slab_atom_Å": 0.3, "wavenumbers_cm-1": "445i 65 117 135 191 257 329 351 416 420 456 493 575 621 734 796 836 901 944 1064 1195 1270 1425 1868 2969 3025 3112", "structure_Å": "C1 0.00 0.00 2.21; H2 -1.00 0.24 2.57; H3 0.40 -0.97 2.53; C4 0.96 1.04 2.02; O5 2.26 0.78 2.08; C6 0.57 2.47 1.78; H7 0.99 3.23 2.45; C8 -1.19 2.80 2.16; O9 -1.62 2.85 3.25; Rh(s) 0.19 0.37 0.07; Rh(s) 2.91 0.48 0.13; Rh(s) -1.10 2.82 0.30; Rh(s) 1.58 2.86 0.00"}}, "run_times": ["a search for a fragment's poses with the learned potential PET-MAD (73 atoms): 201 s on 16 vCPUs (AMD EPYC).", "a search for a step's saddles with the learned potential PET-MAD (73 atoms): 1,021 s on 16 vCPUs (AMD EPYC).", "rev-vdW-DF2 search for a saddle and its ends in our DFT code, with the learned potential PET-MAD choosing the steps, 2 runs (73 atoms): 381 to 589 s each on 16 vCPUs (AMD EPYC).", "rev-vdW-DF2 relaxation of a slab in our DFT code (64 atoms): 27 s on 16 vCPUs (AMD EPYC).", "rev-vdW-DF2 single point on a slab in our DFT code, with a search for lower electronic states, 3 runs (64 to 73 atoms): 21 to 254 s each on 16 vCPUs (AMD EPYC).", "r²SCAN+rVV10 single point on a slab in our DFT code, with a search for lower electronic states, 2 runs (64 to 73 atoms): 103 to 138 s each on 16 vCPUs (AMD EPYC).", "optB88-vdW single point on a slab in our DFT code, with a search for lower electronic states, 2 runs (64 to 73 atoms): 43 to 45 s each on 16 vCPUs (AMD EPYC).", "RPBE single point on a slab in our DFT code, with a search for lower electronic states, 2 runs (64 to 73 atoms): 26 to 38 s each on 16 vCPUs (AMD EPYC).", "searches for saddles and their ends with a learned potential, and not DFT (73 atoms): 23 s on one shared H100.", "rev-vdW-DF2 force constants of an adsorbate by finite differences in our DFT code, 2 runs (73 atoms): 258 to 351 s each on 16 vCPUs (AMD EPYC)."]}